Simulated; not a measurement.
{"formula": "Zr2PdCu", "space_group": "P4/mmm", "property": "optical response and colour of a metal", "method": {"name": "r²SCAN", "program": "dft", "known_error": "In our tests on 21 metals, its reflectance near 633 nm missed the measured one by 4 percentage points in the median, but by 19 to 28 in copper, TiN and AuAl₂, and in an earlier test by 38 in VN."}, "notes": ["The spectrum is that of independent particles, without local fields or spin–orbit coupling. The free electrons' damping isn't calculated, but taken as 0.1 eV. The transitions between bands are smeared by 0.1 eV, and their lifetimes, which would smooth peaks and dips, are left out.", "A reflectance is a flat surface's at normal incidence, and the colour is that of its mirror reflection in daylight. They and ε are means over polarisations. The film is free-standing and has that mean ε, and the sunlight is AM1.5G. The sphere is far smaller than the wavelength, and a value for a range is a mean over photon energy. The dip is the lowest clear local minimum from 390 to 750 nm, and its place is only rough.", "r²SCAN puts the filled d bands of Cu too high, so any transitions from them begin too low, in a true metal by some tenths of an eV. These are the figures of the magnetic order that is given, and can change much with that order. The plasma energy and colour can be far off if the moments are false.", "The lowest plasmon is taken as the first energy at which ε₁ rises through zero with an ε₂ under 2, or under 5 if that zero is sharp. The strongest peak of energy loss can lie far higher. Over 8 eV ε₁ often grazes zero, so the plasmon can be many eV wide, and another zero could have counted. Its energy hasn't been tested against measurement."], "caution": "The crystal's structure or ground state is in some doubt; see the notes after the results.", "structure": {"cell": {"a": 4.597, "c": 3.408}, "sites": [["Zr", "2e", 0, 0.5, 0.5], ["Pd", "1a", 0, 0, 0], ["Cu", "1c", 0.5, 0.5, 0]], "relaxed_in": "r²SCAN", "starting_structure": "a calculated one from the Alexandria database"}, "values": {"unscreened_plasma_energy_of_free_electrons_eV": 4.3, "polarisation_of_plasmon_and_onset": "none, as they are those of the mean ε", "lowest_plasmon_eV": 13.12, "interband_onset_eV": null, "reflectance_percent": {"450 nm": 36, "550 nm": 57, "633 nm": 61, "650 nm": 61}, "permittivity_at_633_nm": {"ε1": -7.5, "ε2": 14}, "dip_in_reflectance": {"wavelength_nm": 400, "reflectance_percent": 30}, "interband_ε2": {"0.5 eV": 100, "0.75 eV": 79, "1 eV": 30, "1.25 eV": 21, "1.5 eV": 17, "2 eV": 13, "3 eV": 6.7, "5 eV": 10}, "plasmonic_quality_−ε1/ε2_at_633_nm": 0.55, "colour_CIELAB": {"L*": 79, "a*": -2, "b*": 20, "C*": 21}, "sunlight_absorbed_by_an_opaque_piece_percent": 36, "daylight_through_a_10_nm_film_percent": 38, "width_of_hyperbolic_range_eV": 0.0, "absorption_of_a_small_sphere_in_water_um2_per_um3": {"400 to 700 nm": 26, "700 to 1350 nm": 5.3}, "mean_interband_ε2_from_800_to_2500_nm": 46}, "ground_state": {"method": "r²SCAN", "program": "dft", "energy_above_hull_meV_per_atom": 90, "magnetic_order": "antiferromagnetic", "kind_of_order_is_decided_in_this_method": false}, "notes_on_the_results": {"notes": ["The free electrons' plasma energy is 4.30 eV (4.3 across c and 4.4 along c). The mean ε₁ first rises through zero at 2.76 eV, but with an ε₂ of 7.0 that is too damped to count as a plasmon. The lowest zero that is sharp, or has little loss, is the plasmon at 13.12 eV.", "Up to 8 eV, the mean ε₂ of the transitions between bands has a local peak of 12 at 4.3 eV. It is already over 1 at 0.3 eV, the lowest energy that is looked at, so no onset is given. A clear window, in which it stays under 1 just above the plasmon, is looked for only where the plasmon lies under 5 eV.", "At 633 nm, depending on the polarisation, it reflects 62% across c and 60% along c, a contrast of 2 points.", "Between 0.5 and 5 eV, a small sphere of it in water absorbs with its most prominent peak at 2.52 eV, where its cross-section for each volume is 36 μm² per μm³ and ε is −1.7 + 6.9i for the polarisation that absorbs most. By 5 eV that cross-section has risen further, to 46. The sphere's plasmon needs ε₁ near −3.5 and a small ε₂.", "From 5.10 eV to 5.26 eV, ε₁ is negative for one polarisation and positive for another, and that is the widest of several such stretches. But to count as hyperbolic it has to be larger in size than ε₂ in both, and no such range is 0.05 eV wide. Within that stretch it comes nearest at 5.18 eV, where ε is 0.41 + 10i across c and −0.47 + 11i along c.", "The remaining notes are on the crystal's structure and ground state.", "The magnetic order is undecided, since the lowest states are too close to rank with confidence. DFT often gives a metal weak moments that the real one lacks, so this one's may not be real."]}, "run_times": {"this_property": ["r²SCAN single point with independent-particle optics (8 atoms, 1,400 k-points, 700-point k-mesh for the optics, 136 bands, k·p interpolation between the k-points, spin-polarised): 2.2 min on 16 vCPUs (Intel Xeon)."]}}